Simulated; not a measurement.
{"formula": "BaAs", "space_group": "C2/m", "property": "relaxed structure and formation energy", "method": {"name": "r²SCAN+rVV10", "program": "dft"}, "notes": ["A learned potential took the relaxation's first steps, and DFT finished it. No distortion of lower symmetry was looked for, except any that an order of spins or orbitals brings, so the crystal may be unstable against one.", "The hull is built from a list of measured and predicted phases of these elements, in the same method. Most of those were relaxed by a learned potential and then loosely by DFT, which in a few left the potential's cell as it was.", "The formation energy is relative to bcc Ba and grey As."], "caution": "Some of these results are doubtful; see the notes after them.", "values": {"formation_energy_eV_per_atom": -1.265, "energy_above_hull_meV_per_atom": 38, "cohesive_energy_eV_per_atom": 3.91, "band_gap_eV": 0.17, "gap_is_direct": false, "least_direct_gap_eV": 0.25, "density_g_per_cm3": 5.35, "volume_Å3_per_atom": 32.95, "magnetic_order": "none", "dimensions_of_bonding": 3, "is_polar": false, "nearest_neighbours_Å": {"As–As": 2.49, "Ba–As": 3.26}, "neighbours": {"Ba": "7 As at 3.26 to 3.59 Å and 1 Ba at 3.43 Å", "As": "1 As at 2.49 Å and 7 Ba at 3.26 to 3.59 Å"}, "lowest_mixture_of_other_formulas": [{"formula": "Ba5As4", "space_group": "Cmce", "share_of_atoms": 0.562, "formation_energy_eV_per_atom": -1.375, "structure_is_by_analogy": true}, {"formula": "Ba3As4", "space_group": "Fdd2", "share_of_atoms": 0.438, "formation_energy_eV_per_atom": -1.213, "structure_is_by_analogy": true}], "energy_above_that_mixture_meV_per_atom": 38}, "structure": {"cell": {"a": 11.557, "b": 4.567, "c": 5.058, "beta": 99.04}, "sites": [["Ba", "4i", 0.1262, 0, 0.2301], ["As", "4i", 0.4115, 0, 0.3236]], "relaxed_in": "r²SCAN+rVV10", "before_relaxation": {"source": "a calculated one from the Alexandria database", "space_group": "C2/m", "cell": {"a": 11.733, "b": 4.637, "c": 5.114, "beta": 98.64}, "sites": [["Ba", "4i", 0.1274, 0, 0.2349], ["As", "4i", 0.4121, 0, 0.323]]}}, "notes_on_the_results": {"notes": ["With a gap as narrow as this crystal's, r²SCAN+rVV10 can put the wrong valley lowest, as it does in Ge.", "Through its 7 As, Ba shares faces with 4 Ba, edges with 10 Ba, and corners with 8 Ba.", "Another structure of this formula, one built by analogy with a form of SrAs, in space group P-62m, lies 37 meV per atom below the crystal. That structure has a formation energy of −1.303 eV per atom and 35.7 Å³ per atom, and is listed with 12 atoms in its primitive cell. On its own mesh of k-points, that structure's gap is 0.6 eV in r²SCAN+rVV10 (a full calculation, which looks between those k-points, may find it up to 1 eV narrower, or closed).", "No moments survive from a start with parallel spins.", "The band gap is indirect, from the zone-boundary point k = (1, 0, 0) to a point near k = (0.58, 0, 0.25). The least direct gap lies at a point near k = (0.93, 0, −0.03). Here k is in the reciprocal axes of the conventional cell.", "In r²SCAN+rVV10, a gap as narrow as this crystal's is often half the real one, or less."], "on_the_method": {"known_error": "On compounds with a large volume per atom in our tests, it missed measured formation enthalpies by 0.06 eV per atom and volumes by 1.7% on average. Its competing phases and elements may have used any of our builds. Put on one zero, their energies agreed within 0.13 meV per atom in nine of ten, but about one magnetic run in fifty ended in another state."}}, "run_times": {"relaxation_and_ground_state": ["The learned potential PET-MAD, first guess at the structure, which DFT may not use (4 atoms): 20 s on 4 vCPUs (AMD EPYC).", "r²SCAN+rVV10 single point, 4 runs (4 atoms): from 10 s (100 k-points, light settings) to 16 s (320 k-points) on 4 vCPUs (Intel Xeon), summing to 48 s.", "r²SCAN+rVV10 relaxation (4 atoms, 162 k-points, 6 steps): 22 s on 4 vCPUs (Intel Xeon).", "r²SCAN+rVV10 single point with band energies (4 atoms, 192 k-points, bands at 259 k-points): 4 s on 16 vCPUs (AMD EPYC).", "r²SCAN+rVV10 single point with band energies, 2 runs (4 atoms, 192 k-points): 12 s (bands at 22 k-points) and 17 s (bands at 27 k-points) on 4 vCPUs (Intel Xeon).", "Together these used 9.0 vCPU-minutes."]}}